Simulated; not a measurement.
{"formula": "BaRhAsO6", "space_group": "P312", "property": "refractive index and optical absorption", "method": {"name": "r²SCAN by independent particles, moved to HSE06's gap, without excitons, local fields, phonons or spin–orbit coupling", "program": "dft", "known_error": "We have no test on magnets, and in our tests on 54 other crystals with direct gaps over 1.2 eV, it missed the refractive index measured below the gap by 3% on average."}, "notes": ["The onsets share the error of HSE06's gap. In our one test on a magnet of a 4d or 5d metal HSE06's gap was about 2 eV wider than the measured one, and in 44 magnetic insulators of 3d metals it missed by 0.7 eV on average.", "The remaining notes are on the crystal's structure and ground state.", "r²SCAN can choose the wrong magnetic order, or give one to a crystal that really has none."], "caution": "Some of these results are doubtful; see the notes after them.", "structure": {"cell": {"a": 5.068, "c": 5.78}, "sites": [["Ba", "1a", 0, 0, 0], ["Rh", "1d", "1/3", "2/3", 0.5], ["As", "1f", "2/3", "1/3", 0.5], ["O", "6l", 0.3978, 0.016, 0.315]], "relaxed_in": "r²SCAN", "starting_structure": "a calculated one from the Alexandria database"}, "values": {"refractive_index_at_long_wavelengths": 2.29, "electronic_permittivity": 5.23, "refractive_index_at_589_nm": 2.35, "refractive_index_at_589_nm_by_polarisation": {"across c": 2.38, "along c": 2.32}, "birefringence_at_long_wavelengths": 0.27, "birefringence_at_589_nm": 1.09, "abbe_number": null, "onset_of_direct_absorption_at_1_per_μm_eV": 1.88, "onset_above_band_gap_eV": 0.15, "onset_of_direct_absorption_at_10_per_μm_eV": 1.93, "direct_absorption_at_589_nm_per_μm": 8.2, "efficiency_of_an_ideal_solar_cell_0.5_μm_thick_by_direct_absorption_percent": 22.7}, "ground_state": {"method": "r²SCAN", "program": "dft", "energy_above_hull_meV_per_atom": 96, "magnetic_order": "antiferromagnetic"}, "notes_on_the_results": {"notes": ["Every transition is moved up by 1.25 eV, which makes the least direct gap 1.88 eV, as in HSE06. The band gap in HSE06 is 1.73 eV, and without phonons nothing is absorbed between the two.", "The transition across r²SCAN's least direct gap is weak: its Kane energy 2|p|²/m is 0.01 eV, as a mean over polarisations (0.02 across c and 0.00 along c). No transition at that point up to 3.0 eV higher has a mean Kane energy of 1 eV. But absorption is strong just above that gap, so the transition across the least direct gap doesn't describe the edge.", "The polarisations' onsets lie close together: their spread, from where one reaches 1 per μm to where all do, is 0.07 eV.", "Up to 9 eV, the mean ε₂, smoothed by 0.1 eV, has peaks of 2.6 at 2.3 eV, 4.6 at 3.3 eV and 5.8 at 6.2 eV.", "Light of 589 nm lies above the direct gap, so the index there is the real part of a complex one, which we haven't tested and which can change fast with the wavelength. The mean index doesn't rise from 656 nm to 486, where it is 3.02 and 2.34, so it has no Abbe number.", "Sunlight (AM1.5G) offers 21.6 mA/cm² above the band gap of 1.73 eV, of which a film 500 nm thick on a mirror, with no reflection at its front, absorbs 17.3 by direct transitions. With only the radiative loss of a perfect absorber with that gap, a film's efficiency would be 22.7%. That is as uncertain as the absorption near the edge.", "The shift exceeds the gap that it corrects, so the strength of the absorption near the edge is uncertain. Where that absorption is strong, the index is uncertain too, even at long wavelengths. In a magnet one shift for all transitions is crude, and those within an ion's own shell, which colour many such crystals, are missing. Its magnetic order, with its orbitals, has less symmetry than the given structure, and so adds to any difference between polarisations. Domains, or warmth, would average that part out.", "The order of its spins splits polarisations that the given structure makes alike, so the spread of the onsets is unsure, and the birefringence may owe something to that order.", "HSE06 can hold up moments and open a false gap in a compound of a 4d or 5d metal that is really a metal, as many ruthenates and molybdates are.", "The remaining notes are on the crystal's structure and ground state.", "Without a U, the gap in r²SCAN of a compound with moments on an open d shell can be several times too narrow.", "The ground state leaves out spin–orbit coupling, which is strong on Rh, and can change or remove the moments, and with them the order and any gap."]}, "run_times": {"this_property": ["HSE06 single point with band energies (18 atoms, 24 k-points, bands at 5 k-points, spin-polarised): 61 s on 16 vCPUs (AMD EPYC).", "r²SCAN single point with independent-particle optics (18 atoms, 224 k-points, 153 bands, k·p interpolation between the k-points, spin-polarised): 2.2 min on 16 vCPUs (AMD EPYC).", "r²SCAN single point with independent-particle optics (18 atoms, 224 k-points, 1 k-point for the optics, 44 empty bands, spin-polarised): 95 s on 16 vCPUs (AMD EPYC).", "Together these used 77 vCPU-minutes."]}}